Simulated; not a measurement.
{"formula": "Ag7Au3In2", "space_group": "Cmmm", "property": "plasma frequency and Fermi velocity", "method": {"name": "r²SCAN", "program": "The DFT code and BoltzTraP2 26.3.1", "known_error": "In our tests on 28 metals, its plasma frequencies missed the measured ones by 13% in the median and were mostly too high, most of all in the magnets Fe and FeSn, at 1.7 and 2.6 times the measured."}, "notes": ["BoltzTraP2 interpolated the bands from 16437 irreducible k-points. The sums over the Fermi surface are at 300 K, without spin–orbit coupling. The plasma frequency is Drude's, unscreened. All electrons are taken to have one mean free path λ, which isn't calculated. Correlations that make electrons heavier are left out."], "values": {"plasma_frequency_eV": 6.76, "rms_fermi_velocity_1e5_m_per_s": 10.9, "resistivity_times_mean_free_path_1e-16_ohm_m2": 12.4, "lowest_plasma_frequency_eV": 6.67, "highest_plasma_frequency_eV": 6.86, "resistivity_times_mean_free_path_along_best_axis_1e-16_ohm_m2": 12.2, "resistivity_times_mean_free_path_along_worst_axis_1e-16_ohm_m2": 12.5}, "structure": {"cell": {"a": 3.932, "b": 29.319, "c": 4.102}, "sites": [["Ag", "2a", 0, 0, 0], ["Ag", "4i", 0, 0.2869, 0], ["Ag", "4i", 0, 0.4258, 0], ["Ag", "4j", 0, 0.0719, 0.5], ["Au", "2c", 0.5, 0, 0.5], ["Au", "4j", 0, 0.2126, 0.5], ["In", "4j", 0, 0.3562, 0.5]], "relaxed_in": "r²SCAN", "starting_structure": "a calculated one from the Alexandria database"}, "ground_state": {"method": "r²SCAN", "program": "dft", "energy_above_hull_meV_per_atom": 101, "magnetic_order": "none"}, "notes_on_the_results": {"notes": ["The plasma frequency is 6.86 eV along b, 6.75 along a and 6.67 along c, with a root mean square of 6.76. On their own k-mesh, these sums have 0.29 states per eV and atom at the Fermi level.", "The resistivity times λ is 12.2 × 10⁻¹⁶ Ω m² along b, 12.4 along a and 12.5 along c, with a harmonic mean of 12.4.", "The remaining notes are on the crystal's structure and ground state.", "The crystal's relaxation began in space group C2/m with 12 atoms in the primitive cell, and ended within 0.03 Å of the higher symmetry of space group Cmmm."]}, "run_times": {"this_property": ["r²SCAN single point with band energies, 45 runs (12 atoms, 200 k-points): from 20 s (bands at 111 k-points) to 1.9 min (bands at 364 k-points) on 16 vCPUs (Intel Xeon), summing to 35 min.", "BoltzTraP2, band interpolation and Boltzmann transport, 4 runs (12 atoms): from 11 s (8 bands, 279 irreducible k-points) to 28 s (9 bands, 2,034 irreducible k-points) on 4 vCPUs (AMD EPYC), summing to 63 s.", "BoltzTraP2, band interpolation and Boltzmann transport, 2 runs (12 atoms, 9 bands): 2.0 min (5,891 irreducible k-points) and 11 min (16,437 irreducible k-points) on 32 vCPUs (AMD EPYC).", "Together these used 16 vCPU-hours."]}}